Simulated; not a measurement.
{"formula": "ScVNi2Sn2", "space_group": "Pmn2_1", "property": "refractive index and optical absorption", "method": {"name": "r²SCAN by independent particles, moved to HSE06's gap, without excitons, local fields, phonons or spin–orbit coupling", "program": "dft", "known_error": "In our tests on 54 crystals with direct gaps over 1.2 eV, it missed the refractive index measured below the gap by 3% on average, while Abbe numbers were about a quarter too high, and absorption near the edge was often only half the measured."}, "notes": ["The onsets share the error of HSE06's gap. In our tests on eight compounds of Cr, Fe, Co or Ni without moments, HSE06's gap was always wider than the measured one, by 0.5 to 2.3 eV, about as much as it lay above plain r²SCAN's.", "The remaining notes are on the crystal's structure and ground state.", "In an intermetallic compound, boride, carbide or silicide of a transition metal, the gap in r²SCAN can be too wide as well as too narrow."], "structure": {"cell": {"a": 4.204, "b": 8.392, "c": 5.965}, "sites": [["Sc", "2a", 0, 0.1224, 0], ["V", "2a", 0, 0.6257, 0.0203], ["Ni", "2a", 0, 0.3881, 0.2725], ["Ni", "2a", 0, 0.8558, 0.2431], ["Sn", "2a", 0, 0.1304, 0.4968], ["Sn", "2a", 0, 0.6214, 0.5264]], "relaxed_in": "r²SCAN", "starting_structure": "a calculated one from the Open Quantum Materials Database"}, "values": {"refractive_index_at_long_wavelengths": 4.88, "electronic_permittivity": 23.8, "refractive_index_at_589_nm": 3.89, "refractive_index_at_589_nm_by_polarisation": {"along a": 3.73, "along b": 3.98, "along c": 4.07}, "birefringence_at_long_wavelengths": 0.034, "birefringence_at_589_nm": 0.337, "abbe_number": null, "onset_of_direct_absorption_at_1_per_μm_eV": 0.98, "onset_above_band_gap_eV": 0.42, "onset_of_direct_absorption_at_10_per_μm_eV": 1.14, "direct_absorption_at_589_nm_per_μm": 67, "efficiency_of_an_ideal_solar_cell_0.5_μm_thick_by_direct_absorption_percent": 13.2}, "ground_state": {"method": "r²SCAN", "program": "dft", "energy_above_hull_meV_per_atom": 0, "magnetic_order": "none"}, "notes_on_the_results": {"notes": ["Every transition is moved up by 0.13 eV, which makes the least direct gap 0.70 eV, as in HSE06. The band gap in HSE06 is 0.56 eV, and without phonons nothing is absorbed between the two.", "The transition across r²SCAN's least direct gap, at Γ, is forbidden or nearly so: its Kane energy 2|p|²/m is under 0.01 eV. The first transition at that point whose mean Kane energy is 1 eV or more lies 2.30 eV higher.", "The polarisations' onsets lie close together: their spread, from where one reaches 1 per μm to where all do, is 0.06 eV.", "Up to 8 eV, the mean ε₂, smoothed by 0.1 eV, has a peak of 34 at 1.8 eV.", "Light of 589 nm lies above the direct gap, so the index there is the real part of a complex one, which we haven't tested and which can change fast with the wavelength. The mean index doesn't rise from 656 nm to 486, where it is 4.60 and 3.72, so it has no Abbe number.", "Sunlight (AM1.5G) offers 64.5 mA/cm² above the band gap of 0.56 eV, of which a film 500 nm thick on a mirror, with no reflection at its front, absorbs 50.2 by direct transitions. With only the radiative loss of a perfect absorber with that gap, a film's efficiency would be 13.2%."]}, "run_times": {"this_property": ["HSE06 single point with band energies (12 atoms, 108 k-points, bands at 6 k-points): 48 s on 16 vCPUs (AMD EPYC).", "r²SCAN single point with independent-particle optics (12 atoms, 144 k-points, 72-point k-mesh for the optics, 171 bands, k·p interpolation between the k-points): 2.7 min on 4 vCPUs (AMD EPYC).", "r²SCAN single point with independent-particle optics (12 atoms, 144 k-points, 1 k-point for the optics, 57 empty bands): 73 s on 4 vCPUs (AMD EPYC).", "Together these used 28 vCPU-minutes."]}}